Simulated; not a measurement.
{"formula": "HoAl3", "space_group": "R-3m", "property": "optical response and colour of a metal", "method": {"name": "r²SCAN", "program": "our DFT code", "known_error": "In our tests on 21 metals, its reflectance near 633 nm missed the measured one by 4 percentage points in the median, but by 19 to 28 in copper, TiN and AuAl₂, and in an earlier test by 38 in VN."}, "notes": ["The spectrum is that of independent particles, without local fields or spin–orbit coupling. The free electrons' damping isn't calculated, but taken as 0.1 eV. The transitions between bands are smeared by 0.1 eV, and their lifetimes, which would smooth peaks and dips, are left out.", "A reflectance is a flat surface's at normal incidence, and the colour is that of its mirror reflection in daylight. They and ε are means over polarisations. The film is free-standing and has that mean ε, and the sunlight is AM1.5G. The sphere is far smaller than the wavelength, and a value for a range is a mean over photon energy.", "The 4f electrons of Ho are held in the core, so every transition from or to them is missing.", "The lowest plasmon is taken as the first energy at which ε₁ rises through zero with an ε₂ under 2, or under 5 if that zero is sharp. The strongest peak of energy loss can lie far higher. Over 8 eV ε₁ often grazes zero, so the plasmon can be many eV wide, and another zero could have counted. Its energy hasn't been tested against measurement.", "The remaining notes are on the crystal's structure and ground state.", "Ho is calculated as trivalent, with its 4f electrons held in the core, so their moment and levels are left out. Its PAW file is pslibrary's, regenerated with an added f projector that was set by agreement with VASP."], "values": {"unscreened_plasma_energy_of_free_electrons_eV": 4.3, "polarisation_of_plasmon_and_onset": "none, as they are those of the mean ε", "lowest_plasmon_eV": 15.13, "interband_onset_eV": null, "reflectance_percent": {"450 nm": 63, "550 nm": 60, "633 nm": 58, "650 nm": 58}, "permittivity_at_633_nm": {"ε1": 2.8, "ε2": 29}, "interband_ε2": {"0.5 eV": 58, "0.75 eV": 39, "1 eV": 31, "1.25 eV": 32, "1.5 eV": 33, "2 eV": 29, "3 eV": 19, "5 eV": 7.2}, "colour_CIELAB": {"L*": 82, "a*": 0, "b*": -3, "C*": 3}, "sunlight_absorbed_by_an_opaque_piece_percent": 38, "daylight_through_a_10_nm_film_percent": 14, "width_of_hyperbolic_range_eV": 0.0, "absorption_of_a_small_sphere_in_water_um2_per_um3": {"400 to 700 nm": 10, "700 to 1350 nm": 4.2}, "mean_interband_ε2_from_800_to_2500_nm": 36}, "structure": {"cell": {"a": 6.127, "c": 21.019}, "sites": [["Ho", "3a", 0, 0, 0], ["Ho", "6c", 0, 0, 0.2183], ["Al", "9e", 0.5, 0, 0], ["Al", "18h", 0.1476, 0.8524, 0.5564]], "relaxed_in": "r²SCAN", "starting_structure": "a calculated one from the Materials Project"}, "ground_state": {"method": "r²SCAN", "program": "our DFT code", "energy_above_hull_meV_per_atom": 0, "magnetic_order_without_4f_moments": "none"}, "notes_on_the_results": {"notes": ["The free electrons' plasma energy is 4.30 eV (4.3 across c and 4.4 along c). The mean ε₁ first rises through zero at 1.01 eV, but with an ε₂ of 32 that is too damped to count as a plasmon. The lowest zero that is sharp, or has little loss, is the plasmon at 15.13 eV.", "The mean ε₂ of the transitions between bands is already over 1 at 0.3 eV, the lowest energy that is looked at, so no onset is given. A clear window, in which it stays under 1 just above the plasmon, is looked for only where the plasmon lies under 5 eV.", "The absorption of a small sphere of it in water has no strong, clear peak between 0.5 and 5 eV, but rises to 61 μm² per μm³ by 5 eV. The sphere's plasmon needs ε₁ near −3.5 and a small ε₂.", "From 0.97 eV to 1.40 eV, ε₁ is negative for one polarisation and positive for another, and that is the widest of several such stretches. But to count as hyperbolic it has to be larger in size than ε₂ in both, and no such range is 0.05 eV wide. Within that stretch it comes nearest at 1.04 eV, where ε is 4.3 + 30i across c and −4.4 + 35i along c."]}, "run_times": {"this_property": ["Our DFT code, r²SCAN single point with independent-particle optics (12 atoms, 245 k-points, 82 empty bands): 9.8 min on 4 vCPUs (AMD EPYC)."]}}